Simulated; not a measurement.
{"formula": "RhAs3", "space_group": "Im-3", "property": "the thermal expansion, the Grüneisen parameter, and the volume and bulk modulus when warm", "method": {"name": "quasi-harmonic phonons, starting from the crystal as relaxed in r²SCAN", "program": "The DFT code; the learned potential PET-OMAD; the learned potential PET-MAD; the learned potential PET-OMat", "settings": {"functional": "PBEsol", "axes": false}, "run_in": "PBEsol", "by_quantity": ["bulk modulus: PBEsol, Reuss's bound at 300 K, on the crystal relaxed again in that", "Grüneisen parameter, linear thermal expansion: PBEsol, quasi-harmonic to first order, at 300 K, on the crystal relaxed again in that", "heat capacity: PBEsol, quasi-harmonic to first order, at constant pressure, with the electrons' part, if any, at 300 K, on the crystal relaxed again in that", "mean linear thermal expansion: PBEsol, quasi-harmonic to first order, on the crystal relaxed again in that"], "in_general": "Phonons at a few wavevectors are calculated with the crystal pulled and pushed, after relaxing it in the chosen functional. Grüneisen's relation gives the expansion, at the volume of 0 K. Further anharmonicity and magnetic disorder are left out. For 50 simple crystals at 300 K, PBEsol and r²SCAN were typically 5–10% off measurement, and one time in ten a quarter off (Adachi, 2009; Corruccini and Gniewek, 1961; others). The DFT code gives the forces and stresses. Our own scripts take the compliance and the phonons by finite differences, and sum over the modes. Learned potentials, on structures that they relaxed, usually guide the choice of wavevectors and swelling.", "caveats": ["Learned potentials only chose its wavevectors and screened its stability.", "This first-order formula was chosen here over the full quasi-harmonic one because it matched measured expansions better, and this crystal may have been among those compared."]}, "values": {"mean_linear_thermal_expansion_at_300_K_by_PBEsol_in_10⁻⁶/K": 6.6, "mean_linear_thermal_expansion_from_300_to_1000_K_by_PBEsol_in_10⁻⁶/K": 7.1, "mean_Grüneisen_parameter_at_300_K_by_PBEsol": 1.27, "thermal_pressure_coefficient_at_300_K_by_PBEsol_in_MPa/K": 2.56, "Reuss_bulk_modulus_at_300_K_by_PBEsol_in_GPa": "127.4 (and 131.3 at 0 K without vibrations)", "heat_capacity_at_constant_pressure_at_300_K_by_PBEsol_in_J/(K·mol_of_atoms)": 23.2, "volume_at_300_K_with_vibrations_by_PBEsol_in_Å³_per_atom": "19.03 (and 18.89 without them)", "mean_linear_thermal_expansion_at_300_K_in_the_full_quasi-harmonic_approximation_by_PBEsol_in_10⁻⁶/K": 6.8, "share_of_the_positive_part_of_the_expansion_at_300_K_that_modes_with_a_negative_Grüneisen_parameter_cancel_by_PBEsol_in_%": 1}, "structure": {"cell": {"a": 8.499}, "sites": [["Rh", "8c", 0.25, 0.25, 0.25], ["As", "24g", 0, 0.1457, 0.3485]], "relaxed_in": "r²SCAN", "starting_structure": "a measured one from the Crystallography Open Database"}, "notes_on_the_results": {"notes": ["Thermal expansion, quasi-harmonic to first order, in the DFT code with PBEsol, after relaxing the crystal again in that method, to 18.89 Å³ per atom. The phonons are frozen waves at one special wavevector, in a supercell of 32 atoms, with the crystal pulled and pushed by up to 0.8%. The wavevectors were chosen by the learned potentials PET-OMAD and PET-MAD, which give 7.8 and 7.9 × 10⁻⁶/K for the mean coefficient, on structures that the potentials relaxed and DFT didn't. In our tests such a set typically missed a denser one's mean coefficient by 1%, and one time in ten by 4%.", "At 300 K the mean linear coefficient is 6.6 × 10⁻⁶/K. The mean coefficient is 3.3 at 100 K, 5.8 at 200 K, 6.9 at 400 K, 7.0 at 500 K, 7.2 at 700 K, 7.3 at 1000 K and 7.3 at 1300 K, and averages 7.1 from 300 to 1000 K. The modes and the stiffness are kept as at 0 K, so a real crystal's coefficient usually rises further when hot.", "At 300 K the coefficient is the mean Grüneisen parameter, 1.27, times the heat capacity, 2.01 J/(K cm³), over three times the bulk modulus, 129.4 GPa by Reuss's bound, all at the volume that zero-point motion gives at 0 K. The first two multiply to the thermal pressure coefficient, by which the pressure rises at fixed volume: 2.56 MPa/K. The full quasi-harmonic approximation, which lets the crystal soften as it swells and here, as a simplification, takes each frequency as a straight line in the strain, gives 6.8 × 10⁻⁶/K, which is no surer.", "The lowest third of the modes, at 121 cm⁻¹ on average and with 80% of their kinetic energy on As, have a Grüneisen parameter of 0.56, and add 1.0 × 10⁻⁶/K to the mean coefficient. For the middle third (212 cm⁻¹, 69% on As) those are 1.49 and 2.6, and for the highest (266 cm⁻¹, 76% on As) 1.83 and 3.0. In our test, a finer set of wavevectors typically moved such a parameter by under 0.1, but by up to 0.4, and a frequency by up to 6%. Modes with a negative Grüneisen parameter cancel under 1% of what the rest adds.", "Zero-point motion changes the static crystal's volume by +0.36%, and warming to 300 K by a further +0.37%, which makes 19.03 Å³ per atom. That takes the bulk modulus from the static crystal's 131.3 GPa to 127.4. The heat capacity at 300 K is 23.0 J/(K·mol of atoms) at constant volume, and 23.2 at constant pressure.", "The calculated modes' frequencies follow, in cm⁻¹ at the volume of 0 K, with each one's Grüneisen parameter under an even pressure in brackets. At H: 3 × 79 (−0.10), 3 × 111 (0.63), 3 × 117 (0.92), 3 × 129 (1.13), 3 × 152 (0.26), 3 × 166 (0.50), 2 × 185 (1.73), 193 (2.04), 3 × 217 (1.47), 2 × 230 (1.59), 230 (1.30), 3 × 231 (1.88), 2 × 235 (1.45), 3 × 236 (1.88), 3 × 258 (1.60), 3 × 265 (2.06), 274 (1.65), 3 × 282 (2.08), 2 × 286 (1.74), 293 (1.30).", "In DFT the crystal is stable at the wavevectors that were calculated, near the volume that zero-point motion gives it, and hasn't been tested elsewhere. The electrons are smeared by 0.25 eV, which can hide an instability that comes from states near the Fermi level. The crystal is stable throughout the zone in the learned potentials PET-OMAD, PET-MAD and PET-OMat, on structures that the potentials relaxed and DFT didn't. Left out are defects, melting and other changes of phase, and any anharmonicity beyond the modes' shift with strain."], "on_the_method": {"caveats": ["The wavevectors were chosen by the learned potentials PET-OMAD and PET-MAD, which give 7.8 and 7.9 × 10⁻⁶/K for the mean coefficient, on structures that the potentials relaxed and DFT didn't. In our tests such a set typically missed a denser one's mean coefficient by 1%, and one time in ten by 4%.", "For the middle third (212 cm⁻¹, 69% on As) those are 1.49 and 2.6, and for the highest (266 cm⁻¹, 76% on As) 1.83 and 3.0. In our test, a finer set of wavevectors typically moved such a parameter by under 0.1, but by up to 0.4, and a frequency by up to 6%."]}}, "run_times": {"this_calculation": ["PBEsol single point, 12 runs (16 atoms): from 3 s (3×3×3 k-mesh) to 7 s (5×5×5 k-mesh) on 4 vCPUs (AMD EPYC), summing to 76 s.", "PBEsol single point, 6 runs (32 atoms, 48 k-points): 22 to 45 s each on 16 vCPUs, summing to 3.2 min.", "PBEsol relaxation (16 atoms, 5×5×5 k-mesh, 5 steps): 8 s on 4 vCPUs (AMD EPYC).", "The learned potential PET-OMAD, relaxation, and quasi-harmonic phonons in supercells (16-atom unit cell): 2.2 min on 4 vCPUs (AMD EPYC).", "The learned potential PET-MAD, relaxation, and quasi-harmonic phonons in supercells (16-atom unit cell): 2.5 min on 4 vCPUs (AMD EPYC).", "The learned potential PET-OMat, relaxation, and quasi-harmonic phonons in supercells (16-atom unit cell): 2.7 min on 4 vCPUs (AMD EPYC).", "Together these used 87 vCPU-minutes."]}}